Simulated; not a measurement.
{"material": "amorphous SiO₂/largely crystalline HfO₂ with an oxide layer of Ga, at 10.9×10¹⁴ cations/cm²", "family": "thinner and thicker dipole layers between amorphous silica and largely crystalline hafnia", "design": {"dopant": "Ga", "codopant": null, "share": 50, "cations": 12}, "added_cations_1e14_per_cm2": {"Ga": 10.88}, "method": "Learned potentials made this structure. NEP89 quenched the two films, and PET-MAD relaxed them, and then, with every mass set to 25 u, melted the middle of the stack at 5000 K, held it at 3200 K for 4.5 ps, cooled it to 1400 K in 9 ps and then to 100 K, and relaxed it. r²SCAN at 500 eV (PAW, Γ point, dipole correction) then relaxed it for up to 12 steps, towards 0.12 eV/Å. Atoms tagged 0 stayed where the potentials put them, and those tagged 2 moved as one body. The undoped stacks' and crystalline oxides' values were calculated beforehand in the DFT code, with the same PAW files. A threshold shift is the vacuum step of a blank, which is the same stack with a layer of HfO₂, less this stack's. The blank's layer has as many cations as this one. What HSE06 adds to the blank is taken from a blank with eight. No cell was tested for whether bonds still join the silica to the hafnia.", "check_against_measurements": "At this dose the method failed its check. With La, Al and Y, mean shifts from the blank were 0.37 V off, where predicting no shift gives 0.29, though the three came out in the measured order. From the stack with no layer, which wasn't the check's zero, they were 0.20 V off. The measured values were interpolated or scaled from other doses, and the other elements and quantities are unchecked at this one. No measured shift was compared for Ga.", "limits": "There is no silicon channel, gate metal or fixed charge, and the layer was put at the interface by hand. The potentials have no explicit long-range electrostatics. PET-MAD's energies favour large dipoles more than r²SCAN's do, so it probably exaggerates differences between layers. The slab's free faces can set its gap. The melt's height is fixed by an assumed volume for each oxide, which the added thickness mostly repeats.", "note": "This is one small glass. Its step scatters from glass to glass by 0.6 to 1.2 V, depending on the layer, so only the mean of many is a prediction. A state's shares are as the DFT code divides it among the atoms, and another division would give other shares.", "zero_of_the_shifts": "The blank only adds HfO₂ to HfO₂, which should shift nothing, yet its vacuum step lies 0.41 ± 0.05 V from that of the stack with no layer, for an unknown cause. So the zero of these shifts is unsure by about that much, and those from the blank were mostly more negative than the measured ones.", "threshold_shift_of_all_cells_V": {"mean": 0.132, "standard_error": 0.076, "cells": 128, "mean_from_the_stack_with_no_layer": 0.542}, "r2SCAN": {"vacuum_step_hafnia_less_silica_eV": -2.753, "slab_gap_eV": 3.732, "highest_filled_state_shares": {"Si": 0.02, "O": 0.95, "Hf": 0.0, "Ga": 0.02}, "lowest_empty_state_shares": {"Si": 0.03, "O": 0.57, "Hf": 0.1, "Ga": 0.3}, "threshold_shift_V": 0.817, "largest_force_left_eV_per_angstrom": 0.074, "dopants": {"Ga": {"effective_coordination_number": 4.15, "oxygen_bond_angstrom": 1.876, "share_of_its_oxygens_on_Si": 0.47, "share_of_its_oxygens_on_Hf": 0.41}}, "Si_O_Si_bridges": 40, "oxygens_on_one_Si": 17, "O_O_bonds": 0}, "structure_from_the_learned_potentials": {"cell_angstrom": [10.5, 10.5, 30.0], "elements": "Si O Si Si Si O O Si O O Si O O O O O Si O Si O O O O Si O Si Si O O O O Si O O O Si Si Si O O O Si Si Si Si O Si O O O O O O Si O O Si O O O O O O O O O Si O O Si O O Hf Hf O O O O Hf O Hf O O O O O O O Hf O O O O Hf Hf O O O Hf Hf O O Hf Hf O O O Hf O O O O O O O Hf Hf O Hf O O O O O O O O Hf O Hf O Hf Hf O O Hf O Hf O Hf O Hf Hf O O O Ga Ga O Ga O Ga Ga Ga O Ga O O O O Ga O O O O Ga O Ga Ga Ga O O O O", "tags": "000101000001100001110101011000110100001110110110101011000011010011101011212221211122111211212222122122212211221122212211112211121211211221221111111111111111111111111111111111", "positions_angstrom": [[4.517, 4.554, 6.414], [3.075, 4.313, 7.108], [4.161, 9.939, 6.432], [10.113, 3.283, 14.942], [8.043, 7.101, 6.497], [4.137, 0.915, 10.504], [4.951, 3.144, 5.758], [3.866, 0.668, 8.912], [1.1, 3.578, 8.775], [8.564, 9.489, 8.863], [5.426, 1.963, 6.775], [8.766, 10.414, 11.266], [5.811, 1.478, 15.962], [9.339, 2.092, 8.503], [1.422, 2.11, 6.667], [8.844, 5.83, 5.901], [1.598, 0.598, 7.248], [9.067, 4.672, 19.031], [4.017, 0.796, 12.154], [6.937, 8.701, 10.838], [9.036, 8.365, 6.559], [3.35, 5.427, 10.764], [6.899, 2.22, 7.341], [5.614, 8.058, 14.784], [2.257, 0.732, 8.726], [4.818, 6.054, 11.121], [8.484, 9.062, 10.452], [7.51, 6.721, 7.995], [4.508, 1.939, 8.129], [8.569, 0.456, 6.606], [0.44, 1.898, 15.188], [0.129, 7.336, 12.068], [5.689, 4.797, 7.521], [5.169, 4.001, 14.958], [2.621, 10.382, 6.212], [6.006, 6.187, 8.294], [9.541, 4.578, 6.616], [8.461, 1.982, 7.122], [4.684, 7.622, 11.536], [5.784, 6.002, 9.84], [9.521, 7.899, 10.968], [9.264, 9.726, 7.396], [2.151, 5.04, 11.801], [0.048, 3.105, 11.981], [1.624, 3.633, 7.222], [7.889, 1.294, 13.298], [9.19, 0.543, 12.676], [5.227, 0.574, 5.96], [9.996, 3.742, 13.394], [0.638, 4.596, 6.357], [1.566, 3.515, 11.625], [5.017, 7.252, 7.573], [9.914, 10.027, 13.711], [5.807, 8.696, 12.005], [9.304, 4.631, 8.25], [4.519, 5.859, 5.424], [5.155, 7.275, 5.946], [0.322, 10.137, 7.44], [6.458, 8.152, 13.411], [5.139, 10.125, 12.416], [6.736, 7.377, 5.562], [2.837, 4.945, 13.281], [4.384, 8.617, 5.525], [4.37, 9.854, 8.071], [9.915, 6.852, 13.446], [9.662, 3.56, 10.698], [4.93, 10.407, 16.616], [8.979, 3.137, 6.1], [10.408, 1.531, 12.218], [10.008, 3.449, 9.135], [2.561, 0.44, 12.668], [0.886, 5.998, 11.502], [3.67, 2.897, 23.056], [1.934, 6.518, 20.313], [8.914, 1.486, 22.571], [3.672, 1.525, 24.531], [1.923, 4.015, 22.754], [8.953, 10.022, 19.199], [0.172, 2.9, 23.052], [7.201, 2.66, 20.908], [5.39, 1.487, 20.435], [3.967, 5.169, 17.336], [5.419, 1.486, 22.57], [3.668, 6.785, 24.502], [3.752, 5.396, 20.161], [0.097, 7.84, 20.731], [6.955, 0.142, 20.517], [1.926, 9.272, 22.742], [5.392, 6.61, 20.53], [3.737, 2.578, 21.044], [7.171, 4.346, 24.575], [0.349, 5.31, 20.663], [3.667, 4.343, 24.576], [0.174, 8.155, 23.022], [5.419, 5.493, 24.14], [8.919, 4.012, 22.76], [0.128, 9.816, 17.172], [3.677, 9.581, 24.56], [8.924, 0.23, 24.148], [0.377, 9.328, 19.188], [5.419, 4.013, 22.764], [0.173, 4.345, 24.569], [7.174, 8.152, 23.027], [1.514, 0.857, 16.545], [0.17, 6.785, 24.494], [5.416, 6.74, 22.548], [6.908, 5.16, 17.468], [8.991, 6.294, 20.454], [5.428, 9.27, 22.745], [1.923, 6.745, 22.544], [1.584, 5.254, 18.396], [2.289, 2.864, 19.087], [7.168, 1.527, 24.532], [0.175, 9.583, 24.56], [0.173, 1.526, 24.522], [8.851, 1.124, 20.481], [3.675, 8.152, 23.024], [7.168, 6.785, 24.503], [7.206, 3.858, 19.086], [3.641, 7.872, 20.886], [7.168, 7.879, 20.923], [0.224, 2.146, 17.791], [8.915, 6.741, 22.545], [7.178, 9.582, 24.566], [7.486, 8.748, 17.192], [3.83, 0.123, 20.461], [0.089, 2.613, 20.788], [1.922, 5.493, 24.133], [1.979, 7.989, 18.922], [7.168, 2.899, 23.057], [0.348, 0.177, 20.654], [7.152, 9.055, 19.168], [8.92, 5.493, 24.135], [2.637, 3.159, 16.165], [6.99, 5.348, 20.427], [5.426, 0.231, 24.149], [1.927, 1.489, 22.569], [0.392, 3.805, 19.142], [8.923, 9.27, 22.743], [1.926, 0.231, 24.146], [5.397, 10.451, 18.244], [2.103, 1.354, 20.436], [3.708, 9.125, 19.067], [9.296, 7.338, 16.093], [4.087, 7.615, 14.586], [2.037, 0.1, 18.671], [1.261, 9.888, 13.343], [4.208, 2.442, 15.426], [8.421, 0.422, 16.112], [5.457, 5.268, 16.263], [1.761, 9.716, 15.162], [2.167, 4.957, 16.545], [4.468, 4.079, 13.195], [7.765, 6.86, 17.094], [3.775, 9.04, 17.021], [9.092, 9.214, 16.309], [6.28, 6.853, 15.726], [0.206, 4.62, 15.724], [5.536, 5.124, 12.23], [5.697, 9.548, 15.455], [2.758, 8.232, 15.64], [8.214, 2.104, 18.705], [5.401, 7.873, 18.989], [4.416, 2.164, 13.133], [1.732, 6.681, 15.821], [3.711, 4.036, 18.878], [1.306, 8.387, 12.358], [0.029, 6.41, 15.051], [7.355, 1.439, 14.973], [9.078, 1.789, 17.115], [3.573, 0.838, 16.249], [8.613, 2.957, 15.655], [8.547, 7.314, 18.837], [5.308, 3.023, 18.956]]}, "structure_after_r2SCAN": {"cell_angstrom": [10.5, 10.5, 30.0], "elements": "Si O Si Si Si O O Si O O Si O O O O O Si O Si O O O O Si O Si Si O O O O Si O O O Si Si Si O O O Si Si Si Si O Si O O O O O O Si O O Si O O O O O O O O O Si O O Si O O Hf Hf O O O O Hf O Hf O O O O O O O Hf O O O O Hf Hf O O O Hf Hf O O Hf Hf O O O Hf O O O O O O O Hf Hf O Hf O O O O O O O O Hf O Hf O Hf Hf O O Hf O Hf O Hf O Hf Hf O O O Ga Ga O Ga O Ga Ga Ga O Ga O O O O Ga O O O O Ga O Ga Ga Ga O O O O", "tags": "000101000001100001110101011000110100001110110110101011000011010011101011212221211122111211212222122122212211221122212211112211121211211221221111111111111111111111111111111111", "positions_angstrom": [[4.517, 4.554, 6.414], [3.075, 4.313, 7.108], [4.161, 9.939, 6.432], [10.277, 3.245, 14.837], [8.043, 7.101, 6.497], [4.17, 0.929, 10.487], [4.951, 3.144, 5.758], [3.866, 0.668, 8.912], [1.1, 3.578, 8.775], [8.564, 9.489, 8.863], [5.426, 1.963, 6.775], [8.873, 10.097, 11.385], [5.954, 1.452, 15.799], [9.339, 2.092, 8.503], [1.422, 2.11, 6.667], [8.844, 5.83, 5.901], [1.598, 0.598, 7.248], [9.333, 4.668, 18.776], [4.077, 0.761, 12.111], [6.902, 8.663, 10.651], [9.036, 8.365, 6.559], [3.453, 5.293, 10.684], [6.899, 2.22, 7.341], [5.832, 8.009, 14.582], [2.257, 0.732, 8.726], [4.862, 6.027, 11.078], [8.487, 8.907, 10.379], [7.51, 6.721, 7.995], [4.508, 1.939, 8.129], [8.569, 0.456, 6.606], [0.561, 1.835, 15.06], [0.162, 7.22, 11.836], [5.689, 4.797, 7.521], [5.354, 3.957, 14.792], [2.621, 10.382, 6.212], [6.006, 6.187, 8.294], [9.541, 4.578, 6.616], [8.461, 1.982, 7.122], [4.66, 7.601, 11.46], [5.863, 5.984, 9.841], [9.466, 7.652, 10.778], [9.264, 9.726, 7.396], [2.207, 4.916, 11.666], [0.14, 2.93, 11.918], [1.624, 3.633, 7.222], [7.981, 1.229, 13.22], [9.249, 0.386, 12.703], [5.227, 0.574, 5.96], [10.127, 3.647, 13.29], [0.638, 4.596, 6.357], [1.641, 3.377, 11.53], [5.017, 7.252, 7.573], [9.946, 9.902, 13.851], [5.83, 8.657, 11.858], [9.304, 4.631, 8.25], [4.519, 5.859, 5.424], [5.155, 7.275, 5.946], [0.322, 10.137, 7.44], [6.623, 8.109, 13.181], [5.188, 10.076, 12.337], [6.736, 7.377, 5.562], [2.855, 4.874, 13.17], [4.384, 8.617, 5.525], [4.37, 9.854, 8.071], [10.088, 6.72, 13.264], [9.696, 3.438, 10.708], [5.142, 10.377, 16.364], [8.979, 3.137, 6.1], [10.49, 1.342, 12.205], [10.008, 3.449, 9.135], [2.626, 0.406, 12.64], [1.004, 5.926, 11.289], [3.938, 2.865, 22.77], [2.19, 6.482, 20.018], [9.181, 1.454, 22.285], [3.94, 1.493, 24.245], [2.19, 3.983, 22.468], [9.203, 9.992, 18.963], [0.439, 2.868, 22.766], [7.452, 2.631, 20.646], [5.657, 1.451, 20.148], [4.218, 5.119, 17.115], [5.686, 1.454, 22.284], [3.935, 6.752, 24.216], [4.03, 5.377, 19.904], [0.349, 7.816, 20.447], [7.201, 0.106, 20.225], [2.193, 9.239, 22.456], [5.675, 6.594, 20.246], [4.01, 2.564, 20.755], [7.438, 4.313, 24.289], [0.609, 5.29, 20.427], [3.934, 4.31, 24.291], [0.441, 8.123, 22.737], [5.686, 5.461, 23.854], [9.186, 3.98, 22.474], [0.289, 9.86, 16.896], [3.944, 9.549, 24.275], [9.191, 0.198, 23.862], [0.607, 9.296, 18.887], [5.686, 3.981, 22.479], [0.44, 4.313, 24.283], [7.441, 8.119, 22.741], [1.738, 0.803, 16.347], [0.437, 6.753, 24.208], [5.684, 6.708, 22.262], [7.177, 5.157, 17.231], [9.247, 6.284, 20.173], [5.695, 9.237, 22.46], [2.19, 6.712, 22.258], [1.829, 5.26, 18.175], [2.556, 2.865, 18.832], [7.435, 1.495, 24.246], [0.442, 9.55, 24.275], [0.44, 1.494, 24.236], [9.097, 1.08, 20.217], [3.942, 8.12, 22.738], [7.435, 6.753, 24.217], [7.488, 3.84, 18.817], [3.912, 7.847, 20.604], [7.438, 7.852, 20.631], [0.489, 2.096, 17.634], [9.182, 6.709, 22.259], [7.445, 9.55, 24.28], [7.786, 8.739, 16.87], [4.07, 0.111, 20.183], [0.372, 2.59, 20.539], [2.19, 5.461, 23.847], [2.229, 7.971, 18.649], [7.435, 2.866, 22.772], [0.618, 0.139, 20.362], [7.419, 9.034, 18.827], [9.188, 5.46, 23.849], [2.828, 3.101, 15.94], [7.25, 5.314, 20.163], [5.693, 0.198, 23.864], [2.194, 1.456, 22.283], [0.643, 3.796, 18.906], [9.19, 9.238, 22.457], [2.193, 0.199, 23.861], [5.621, 10.416, 17.986], [2.349, 1.333, 20.147], [3.965, 9.09, 18.815], [9.592, 7.345, 15.828], [4.316, 7.521, 14.399], [2.282, 0.073, 18.382], [1.35, 9.775, 13.21], [4.375, 2.371, 15.186], [8.523, 0.426, 15.989], [5.716, 5.238, 16.052], [1.934, 9.572, 14.97], [2.421, 4.894, 16.338], [4.525, 4.079, 13.106], [8.06, 6.87, 16.802], [4.018, 8.981, 16.784], [9.364, 9.262, 15.774], [6.537, 6.816, 15.49], [0.409, 4.566, 15.59], [5.599, 5.17, 12.224], [5.911, 9.512, 15.217], [2.992, 8.145, 15.449], [8.488, 2.082, 18.49], [5.665, 7.843, 18.702], [4.478, 2.132, 13.087], [1.979, 6.595, 15.606], [4.008, 3.99, 18.657], [1.196, 8.438, 12.044], [0.276, 6.326, 14.853], [7.529, 1.526, 14.9], [9.374, 1.681, 16.938], [3.752, 0.745, 15.974], [8.788, 2.958, 15.561], [8.818, 7.303, 18.552], [5.597, 2.99, 18.674]]}, "run_times": ["melt and quench of 2 cells with the learned potential PET-MAD, 64 runs (174 atoms): 2,351 to 6,699 s each on 4 vCPUs (AMD EPYC, Intel Xeon).", "r²SCAN relaxation, 128 runs (174 atoms): 99 to 1,350 s each on 16 vCPUs (AMD EPYC, Intel Xeon).", "HSE06 single point, 4 runs (174 atoms): 418 to 975 s each on 16 vCPUs (AMD EPYC, Intel Xeon)."]}